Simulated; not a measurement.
{"formula": "Ni4As3SeS4", "space_group": "R3", "property": "electric field gradients and quadrupole couplings", "method": {"name": "r²SCAN", "program": "our DFT code", "known_error": "In our tests on 74 crystals, none a known magnet or with a U, 83 quadrupole couplings lay typically 10% from the measured ones, but small ones can be far off, and in four salts with nearly degenerate d orbitals Fe's Mössbauer splittings were mostly 1.6 to 3 times too large."}, "notes": ["The gradients are for atoms at rest. Vzz is the tensor's principal value of largest size. A coupling is the size of eQVzz/h, for the isotope's tabulated quadrupole moment Q (Stone, IAEA, INDC(NDS)-0833, 2021). A site's number counts its element's sites in the structure's order.", "The remaining notes are on the crystal's structure and ground state.", "r²SCAN can give a metal moments that are too large, or that the real one lacks, and can choose the wrong order."], "caution": "Some of these results are doubtful; see the notes after them.", "structure": {"cell": {"a": 8.118, "c": 9.862}, "sites": [["Ni", "3a", 0, 0, 0], ["Ni", "9b", 0.0087, 0.509, 0.995], ["As", "9b", 0.0124, 0.2547, 0.8686], ["Se", "3a", 0, 0, 0.6091], ["S", "3a", 0, 0, 0.3806], ["S", "9b", 0.0931, 0.6815, 0.7907]], "relaxed_in": "r²SCAN", "starting_structure": "a calculated one, made by putting other elements into a structure from the Materials Project or the Crystallography Open Database and relaxing it with the learned potential PET-OMat"}, "values": {"sites": {"Ni1": {"Vzz_1e21_V_per_m2": -1.78, "asymmetry": 0.95, "isotope": "61Ni", "quadrupole_coupling_size_MHz": 6.99, "highest_NQR_line_MHz": 3.99}, "Ni2": {"Vzz_1e21_V_per_m2": -2.87, "asymmetry": 0.58, "isotope": "61Ni", "quadrupole_coupling_size_MHz": 11.2, "highest_NQR_line_MHz": 5.92}, "As": {"Vzz_1e21_V_per_m2": 19.7, "asymmetry": 0.24, "Vzz_axis": "towards a neighbouring S", "isotope": "75As", "quadrupole_coupling_size_MHz": 148, "highest_NQR_line_MHz": 74.7}, "Se": {"Vzz_1e21_V_per_m2": 37.2, "asymmetry": 0.06}, "S1": {"Vzz_1e21_V_per_m2": 16.0, "asymmetry": 0.03, "isotope": "33S", "quadrupole_coupling_size_MHz": 26.8, "highest_NQR_line_MHz": 13.4}, "S2": {"Vzz_1e21_V_per_m2": 7.58, "asymmetry": 0.12, "isotope": "33S", "quadrupole_coupling_size_MHz": 12.7, "highest_NQR_line_MHz": 6.38}}}, "ground_state": {"method": "r²SCAN", "program": "our DFT code", "energy_above_hull_meV_per_atom": 29, "magnetic_order": "ferrimagnetic", "kind_of_order_is_decided_in_this_method": false}, "notes_on_the_results": {"notes": ["By Löwdin's projections, As's p orbital along the axis of Vzz holds 0.87 electrons, and the two across it 1.23 each on average. These counts move charge from anions to cations, so they compare only between sites with like neighbours, and to about 0.03 electron. In our tests such counts followed large changes of a gradient, but not always those of about 10%.", "The gradient at Ni1 and Ni2 is less sure than the known error says. In our repeats of gradients over 0.3 × 10²¹ V/m² that passed our other checks, our DFT code's and VASP's sizes differed by over a quarter at 17 of 48 sites of Ni and 12 of 44 of Ir, against 4% of all others.", "At Ni1, Ni2, Se, S1 and S2, a coarser mesh of k-points may change the gradient by up to a quarter, or by 0.04 × 10²¹ V/m² where it is small.", "The gradients are those of the magnetic state, whose order, uneven filling of the orbitals or slight distortion can give a site a gradient or an asymmetry that the structure's symmetry forbids. Where it makes a site's atoms differ, the largest is given. Vzz runs from +18.8 to +19.7 at As, from −2.87 to +2.13 at Ni2 and from +7.25 to +7.58 at S2. An NQR line leaves out the hyperfine field of that order, which would split it.", "Where the asymmetry is near 1, Vzz's sign and axis say little.", "The remaining notes are on the crystal's structure and ground state.", "The magnetic order is undecided, since most of the net moment is that of Ni spins, alone or in chains or layers, on which the other spins' couplings largely cancel, and no order was obtained that differs only in that these alternate.", "A non-collinear magnetic order, of which none was calculated, is likely to be lower.", "In its magnetic order, a distortion strains the crystal by up to 0.3%, which is averaged out in the structure that is given."]}, "run_times": {"this_property": ["Our DFT code, r²SCAN single point with electric field gradients, 2 runs (12 atoms, spin-polarised): 4.5 min (432 k-points) and 9.4 min (1,008 k-points) on 16 vCPUs (AMD EPYC).", "Our DFT code, r²SCAN single point (12 atoms, 432 k-points, spin-polarised): 5.2 min on 16 vCPUs (AMD EPYC).", "Together these used 5.1 vCPU-hours."]}}